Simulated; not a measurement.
{"formula": "BaLaBS4", "space_group": "P2_1/m", "property": "orbital make-up of the electronic states", "method": {"name": "r²SCAN, with Löwdin's projections of the states", "program": "our DFT code", "known_error": "In our tests on 61 crystals, our DFT code and VASP agreed within 0.05 eV on a centre and 1 point on a share nine times in ten, but another choice of orbitals often changes a share by 10 to 60% of itself, and typically moves a centre by 0.1 eV, or by 0.3 for an early metal's d and 0.7 for a metal's p."}, "notes": ["Our DFT code projects the states on free atoms' orbitals, made orthogonal by Löwdin's method, and our own script averages over energy, so counts and shares are approximate.", "A shell's centre is the mean energy of the middle 80% of its filled states, over all its element's atoms, and its marks are the means around their 10% and 90% points. Its count includes its share of the bonds, so a formally empty shell has one too.", "Energies are from the valence-band top, and states are counted down to −12 eV, or −17 for Ba 5p, La 5d, B 2p and S 3p. A shell may have gaps between its marks, so its centre is a mean and needn't be a level. Weight in a distant band can pull a mark far out, and the centre too.", "The shares of the highest filled and the lowest empty state are means over any states that are degenerate with them. Those within 0.3 eV can differ, since a flatter band nearby can outweigh that state.", "The rest of the states lies in shells that aren't named, such as most elements' outer s, or in no orbital, as between the atoms. Most metals' empty p shells aren't projected on, so their neighbours' counts and shares take in part of that weight.", "The empty d shell of Ba is projected on for the shares, and not for the counts.", "The d shells of Ba and La are wide enough to take in part of the neighbours' states, so their weight in the filled states can be too high.", "The f shell of La is empty in the free atom, so its count is mixed in from other states, and its weight in the filled states depends much on the projection.", "r²SCAN puts the empty f levels of La too low, so their share of the lowest empty states can be too high.", "These states are calculated without spin–orbit coupling, which would split Ba 5p.", "The remaining notes are on the crystal's structure and ground state.", "The gap in r²SCAN is typically 20 to 30% too narrow, by our tests."], "values": {"filled_shells": {"Ba 5p": {"electrons_per_atom": 6.0, "centre_eV": -12.37, "lower_mark_eV": -13.0, "upper_mark_eV": -11.5}, "La 5d": {"electrons_per_atom": 1.7, "centre_eV": null, "lower_mark_eV": null, "upper_mark_eV": -0.9}, "La 4f": {"electrons_per_atom": 0.2, "centre_eV": -1.4, "lower_mark_eV": -4.8, "upper_mark_eV": -0.5}, "B 2p": {"electrons_per_atom": 2.3, "centre_eV": null, "lower_mark_eV": null, "upper_mark_eV": -2.9}, "S 3p": {"electrons_per_atom": 4.8, "centre_eV": -2.11, "lower_mark_eV": -4.9, "upper_mark_eV": -0.6}}, "shares_within_0.3_eV_of_the_valence_band_top_percent": {"S 3p": 92, "B 2p": 2, "La 4f": 1, "Ba 5d": 1, "La 5d": 1, "the rest": 2}, "shares_within_0.3_eV_of_the_conduction_band_bottom_percent": {"La 5d": 45, "Ba 5d": 21, "La 4f": 17, "S 3p": 6, "B 2p": 1, "the rest": 10}, "shares_of_the_highest_filled_state_percent": {"S 3p": 93, "B 2p": 2, "Ba 5d": 2, "La 4f": 1, "La 5d": 1, "the rest": 2}, "shares_of_the_lowest_empty_state_percent": {"La 5d": 50, "Ba 5d": 26, "La 4f": 7, "S 3p": 5, "B 2p": 1, "the rest": 11}}, "structure": {"cell": {"a": 6.136, "b": 6.484, "c": 8.634, "beta": 108.96}, "sites": [["Ba", "2e", 0.2011, 0.25, 0.4206], ["La", "2e", 0.281, 0.25, 0.9552], ["B", "2e", 0.6961, 0.25, 0.7986], ["S", "2e", 0.8564, 0.25, 0.0383], ["S", "2e", 0.8943, 0.25, 0.6622], ["S", "4f", 0.4991, 0.509, 0.2482]], "relaxed_in": "r²SCAN", "starting_structure": "a calculated one from the Alexandria database"}, "ground_state": {"method": "r²SCAN", "program": "our DFT code", "energy_above_hull_meV_per_atom": 0, "magnetic_order": "none"}, "notes_on_the_results": {"notes": ["Part of La 5d lies far down, among the s bands, which pull its lower mark down to −12.2 eV, and can pull its centre too, which comes out at −3.36 eV, so neither is given as a value.", "Part of B 2p lies far down, among the s bands, which pull its lower mark down to −12.4 eV, and can pull its centre too, which comes out at −6.62 eV, so neither is given as a value.", "The highest energy at which Ba 5p holds most of the states is −12.18 eV, and the next band begins 0.05 eV above that."]}, "run_times": {"this_property": ["Our DFT code, r²SCAN single point with density of states, 2 runs (14 atoms, 60 k-points, 630-point k-mesh for the density of states): 25 to 37 s each on 16 vCPUs (AMD EPYC).", "Of these, the runs added for the analysis of the shells (methods run: r²SCAN) used 9.9 vCPU-minutes.", "Of these, the runs added for the analysis of the band edges (methods run: r²SCAN) used 6.7 vCPU-minutes.", "A calculation may also rest on runs that weren't added for it."]}}